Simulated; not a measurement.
{"formula": "Sc2Ni4ZnGa3", "space_group": "P-4m2", "property": "orbital make-up of the electronic states", "method": {"name": "r²SCAN, with Löwdin's projections of the states", "program": "our DFT code", "known_error": "In our tests on 61 crystals, our DFT code and VASP agreed within 0.05 eV on a centre and 1 point on a share nine times in ten, but another choice of orbitals often changes a share by 10 to 60% of itself, and typically moves a centre by 0.1 eV, or by 0.3 for an early metal's d and 0.7 for a metal's p."}, "notes": ["Our DFT code projects the states on free atoms' orbitals, made orthogonal by Löwdin's method, and our own script averages over energy, so counts and shares are approximate.", "A shell's centre is the mean energy of the middle 80% of its filled states, over all its element's atoms, and its marks are the means around their 10% and 90% points. Its count includes its share of the bonds, so a formally empty shell has one too.", "In our tests against measurement (in arXiv:1505.05245 and arXiv:2007.11150), r²SCAN put the d states of Zn and Cd 1.6 to 3.2 eV too high.", "Energies are from the Fermi level, and states are counted down to −12 eV, or −17 for Sc 3d, Zn 3d, Ga 4s and Ga 4p. A shell may have gaps between its marks, so its centre is a mean and needn't be a level. Weight in a distant band can pull a mark far out, and the centre too.", "Densities of states are of both spins, and are converged to about 5%, except beside narrow peaks and in dips. Those at the Fermi level are averaged over about 0.1 eV, so beside a steep edge they take in its tail.", "The rest of the states lies in shells that aren't named, such as most elements' outer s, or in no orbital, as between the atoms. Most metals' empty p shells aren't projected on, so their neighbours' counts and shares take in part of that weight.", "The d shell of Sc is wide enough to take in part of the neighbours' states, so its weight in the filled states and at the Fermi level can be too high."], "values": {"filled_shells": {"Sc 3d": {"electrons_per_atom": 1.8, "centre_eV": -2.14, "lower_mark_eV": -5.6, "upper_mark_eV": -0.3}, "Ni 3d": {"electrons_per_atom": 8.9, "centre_eV": -2.02, "lower_mark_eV": -3.3, "upper_mark_eV": -1.0}, "Zn 3d": {"electrons_per_atom": 9.9, "centre_eV": -7.56, "lower_mark_eV": -7.9, "upper_mark_eV": -7.2}, "Ga 4s": {"electrons_per_atom": 1.3, "centre_eV": -7.05, "lower_mark_eV": -9.2, "upper_mark_eV": -2.8}, "Ga 4p": {"electrons_per_atom": 2.7, "centre_eV": -3.22, "lower_mark_eV": -6.5, "upper_mark_eV": -0.7}}, "states_at_the_fermi_level_per_eV_per_atom": 0.45, "mean_states_per_eV_per_atom_in_ranges_from_the_fermi_level": {"−1.5 to 0 eV": 0.85, "−0.3 to 0 eV": 0.47, "0 to 0.3 eV": 0.48, "0 to 1.5 eV": 0.58}, "shares_at_the_fermi_level_percent": {"Ni 3d": 33, "Sc 3d": 29, "Ga 4p": 24, "Ga 4s": 3, "the rest": 12}, "states_at_the_fermi_level_per_eV_per_atom_of_its_element": {"Sc 3d": 0.65, "Ni 3d": 0.37, "Zn 3d": 0.013, "Ga 4s": 0.041, "Ga 4p": 0.36}}, "structure": {"cell": {"a": 3.682, "c": 10.831}, "sites": [["Sc", "2g", 0, 0.5, 0.2631], ["Ni", "1a", 0, 0, 0], ["Ni", "1b", 0.5, 0.5, 0], ["Ni", "2g", 0, 0.5, 0.6504], ["Zn", "1c", 0.5, 0.5, 0.5], ["Ga", "1d", 0, 0, 0.5], ["Ga", "2g", 0, 0.5, 0.8645]], "relaxed_in": "r²SCAN", "starting_structure": "a calculated one from the Alexandria database"}, "ground_state": {"method": "r²SCAN", "program": "our DFT code", "energy_above_hull_meV_per_atom": 83, "magnetic_order": "none"}, "notes_on_the_results": {"notes": ["Within 1.5 eV of the Fermi level the density of states, per eV and atom and averaged over about 0.1 eV, is highest (1.76) at −1.45 eV. It stays above half of that from −2.98 to −1.02 eV, which reaches beyond those 1.5 eV. Within 1.5 eV of the Fermi level it is lowest (0.38) at the upper end of that range."]}, "run_times": {"this_property": ["Our DFT code, r²SCAN single point with density of states (10 atoms, 400 k-points, 1,944-point k-mesh for the density of states): 59 s on 16 vCPUs (Intel Xeon)."]}}